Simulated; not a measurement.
{"formula": "In", "space_group": "Fddd", "property": "optical response and colour of a metal", "method": {"name": "r²SCAN", "program": "dft", "known_error": "In our tests on 21 metals, its reflectance near 633 nm missed the measured one by 4 percentage points in the median, but by 19 to 28 in copper, TiN and AuAl₂, and in an earlier test by 38 in VN."}, "notes": ["The spectrum is that of independent particles, without local fields or spin–orbit coupling. The free electrons' damping isn't calculated, but taken as 0.1 eV. The transitions between bands are smeared by 0.1 eV, and their lifetimes, which would smooth peaks and dips, are left out.", "A reflectance is a flat surface's at normal incidence, and the colour is that of its mirror reflection in daylight. They and ε are means over polarisations. The film is free-standing and has that mean ε, and the sunlight is AM1.5G. The sphere is far smaller than the wavelength, and a value for a range is a mean over photon energy.", "The lowest plasmon is taken as the first energy at which ε₁ rises through zero with an ε₂ under 2, or under 5 if that zero is sharp. The strongest peak of energy loss can lie far higher. Over 8 eV ε₁ often grazes zero, so the plasmon can be many eV wide, and another zero could have counted. Its energy hasn't been tested against measurement."], "values": {"unscreened_plasma_energy_of_free_electrons_eV": 10.17, "least_unscreened_plasma_energy_over_polarisations_eV": 9.74, "polarisation_of_plasmon_and_onset": "none, as they are those of the mean ε", "lowest_plasmon_eV": 10.99, "interband_onset_eV": null, "reflectance_percent": {"450 nm": 89, "550 nm": 89, "633 nm": 88, "650 nm": 87}, "permittivity_at_633_nm": {"ε1": -40, "ε2": 19}, "interband_ε2": {"0.5 eV": 62, "0.75 eV": 74, "1 eV": 52, "1.25 eV": 33, "1.5 eV": 22, "2 eV": 16, "3 eV": 4.5, "5 eV": 0.9}, "plasmonic_quality_−ε1/ε2_at_633_nm": 2.1, "colour_CIELAB": {"L*": 96, "a*": -1, "b*": 0, "C*": 1}, "sunlight_absorbed_by_an_opaque_piece_percent": 10, "daylight_through_a_10_nm_film_percent": 14, "width_of_hyperbolic_range_eV": 0.0, "absorption_of_a_small_sphere_in_water_um2_per_um3": {"400 to 700 nm": 3.9, "700 to 1350 nm": 1.1}, "mean_interband_ε2_from_800_to_2500_nm": 51}, "measured": ["Measured on In (I4/mmm): plasma energy 10.9 eV (unrestricted Drude plus two-Lorentz fit)."], "structure": {"origin_choice": 2, "cell": {"a": 3.219, "b": 5.804, "c": 11.287}, "sites": [["In", "8a", 0.125, 0.125, 0.125]], "relaxed_in": "r²SCAN", "starting_structure": "a calculated one from the Alexandria database"}, "ground_state": {"method": "r²SCAN", "program": "dft", "energy_above_hull_meV_per_atom": 0, "magnetic_order": "none"}, "notes_on_the_results": {"notes": ["The free electrons' plasma energy is 10.17 eV (9.7 along a, 10.6 along b and 10.2 along c). With the transitions between bands, the lowest plasmon lies at 10.99 eV, where the mean ε₁ rises through zero and ε₂, with the free electrons' part, is 0.09.", "Up to 8 eV, the mean ε₂ of the transitions between bands has a local peak of 82 at 0.7 eV. It is already over 1 at 0.3 eV, the lowest energy that is looked at, so no onset is given. A clear window, in which it stays under 1 just above the plasmon, is looked for only where the plasmon lies under 5 eV.", "At 633 nm, by axis, ε is −45 + 20i along a, −44 + 12i along b and −30 + 23i along c. Depending on the polarisation, it reflects 89% along a, 93% along b and 81% along c, a contrast of 11 points by the unrounded values.", "The absorption of a small sphere of it in water has no strong, clear peak between 0.5 and 5 eV, but rises to 77 μm² per μm³ by 5 eV. The sphere's plasmon needs ε₁ near −3.5 and a small ε₂."]}, "run_times": {"this_property": ["r²SCAN single point with independent-particle optics (2 atoms, 1,296 k-points, 648-point k-mesh for the optics, 31 bands, k·p interpolation between the k-points): 33 s on 4 vCPUs (AMD EPYC)."]}}